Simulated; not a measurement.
{"formula": "CsRbNaBi", "space_group": "P6_3mc", "property": "Bader charges", "method": {"name": "r²SCAN+rVV10, with Bader's analysis of the density", "program": "our DFT code", "known_error": "In our tests on over 100 crystals, our DFT code's and VASP's mean charges of an element differed by 0.01 e in the median, and by about 0.3 e at most, in perchlorates, where our DFT code's match a calculation with all the electrons."}, "notes": ["A Bader charge is not an oxidation state: in a salt it's usually smaller, and in an alloy it also counts how the atoms share the space.", "Our own script averages the atoms' charges, and gives any maximum of the density on a bond between two like atoms of a non-metal or metalloid to those atoms.", "The values leave out spin–orbit coupling.", "The remaining notes are on the crystal's structure and ground state.", "Without spin–orbit coupling, the gap in r²SCAN+rVV10 of a compound of Pb, Bi or Po can be far wider than the real one, as it is in PbTe and Bi₂Te₃.", "With spin–orbit coupling a gap in r²SCAN+rVV10 is usually too narrow, so it needn't be nearer the real one than the gap without."], "caution": "The crystal's structure or ground state is in some doubt; see the notes after the results.", "structure": {"cell": {"a": 5.825, "c": 12.158}, "sites": [["Cs", "2b", "1/3", "2/3", 0], ["Rb", "2b", "1/3", "2/3", 0.3278], ["Na", "2a", 0, 0, 0.1707], ["Bi", "2b", "1/3", "2/3", 0.6673]], "relaxed_in": "r²SCAN+rVV10", "starting_structure": "a calculated one from the Open Quantum Materials Database"}, "values": {"mean_charges_e": {"Cs": 0.6, "Rb": 0.68, "Na": 0.74, "Bi": -2.02}, "mean_basin_volumes_Å3": {"Cs": 45.3, "Rb": 34.3, "Na": 15.1, "Bi": 80.7}}, "ground_state": {"method": "r²SCAN+rVV10", "program": "our DFT code", "energy_above_hull_meV_per_atom": 10, "magnetic_order": "none"}, "notes_on_the_results": {"notes": ["The remaining notes are on the crystal's structure and ground state.", "Another structure of this formula, one from OQMD in space group P-3m1, lies 6 meV per atom below the crystal."]}, "run_times": {"this_property": ["Our DFT code, r²SCAN+rVV10 single point with Bader charges (8 atoms, 147 k-points): 30 s on 4 vCPUs (Intel Xeon)."]}}